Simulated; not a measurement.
{"formula": "InGaTe2", "space_group": "I4/mcm", "property": "electron–phonon coupling and superconductivity", "method": {"name": "An attempt at harmonic phonons and their coupling to the electrons by linear response in r²SCAN, without spin–orbit coupling", "program": "dft", "known_error": "In our tests, several metals that have been made had an imaginary phonon in PBEsol, and of the 48 that didn't, three had one in r²SCAN."}, "notes": ["The second relaxation and the linear response have no dispersion forces."], "caution": "The crystal's structure or ground state is in some doubt; see the notes after the results.", "structure": {"cell": {"a": 8.41, "c": 6.743}, "sites": [["In", "4a", 0, 0, 0.25], ["Ga", "4b", 0, 0.5, 0.25], ["Te", "8h", 0.1717, 0.6717, 0]], "relaxed_in": "r²SCAN+rVV10", "starting_structure": "a calculated one from the Materials Project"}, "values": {"electron_phonon_coupling_lambda": null, "superconducting_temperature_K": null}, "ground_state": {"method": "r²SCAN+rVV10", "program": "dft", "energy_above_hull_meV_per_atom": 79, "magnetic_order": "none"}, "notes_on_the_results": {"notes": ["No value is given. In r²SCAN it has an imaginary harmonic phonon, of 4.4i meV at Γ. The crystal may distort, or be held by its atoms' own motion, or the functional may be wrong. A mode this small can also come from too few k-points. In that phonon, In has 73% of the atoms' mean square displacement and Te 19%. That displacement is 100% along c. Of the mean square motion between In and its nearest neighbours (In and Te), 22% is along the bonds and the rest across them. For the linear response, the crystal was first relaxed again in r²SCAN, where its volume is 3.7% larger.", "The remaining notes are on the crystal's structure and ground state.", "The ground state's bands, in r²SCAN+rVV10, touch or overlap only slightly, and that functional can close a real gap."]}, "run_times": {"this_property": ["r²SCAN single point (8 atoms, 45 k-points): 4 s on 4 vCPUs (Intel Xeon Platinum 8375C).", "r²SCAN relaxation, 2 runs (8 atoms): 7 s (320 k-points, 2 steps) and 16 s (192 k-points, 6 steps) on 4 vCPUs.", "r²SCAN DFPT electron–phonon coupling with its ground state, Boltzmann resistivity and Eliashberg equations, stopped early after an imaginary phonon (8 atoms, 4×4×4 k-mesh, 2×2×2 q-mesh): 2.5 min on 16 vCPUs (Intel Xeon).", "Together these used 42 vCPU-minutes."]}}